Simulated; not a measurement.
{"material": "amorphous SiO₂/largely crystalline HfO₂ with an oxide layer of 75% Dy and 25% Sm", "family": "dipole layers between amorphous silica and largely crystalline hafnia", "design": {"dopant": "Dy", "codopant": "Sm", "share": 25}, "added_cations_1e14_per_cm2": {"Dy": 5.44, "Sm": 1.81}, "method": "Learned potentials made this structure. NEP89 quenched the two films, and PET-MAD relaxed them, and then, with every mass set to 25 u, melted the middle of the stack at 5000 K, held it at 3200 K for 4.5 ps, cooled it to 1400 K in 9 ps and then to 100 K, and relaxed it. r²SCAN in our DFT code at 500 eV (PAW, Γ point, dipole correction) then relaxed it for up to 12 steps, towards 0.12 eV/Å. Atoms tagged 0 stayed where the potentials put them, and those tagged 2 moved as one body. The undoped stacks' and crystalline oxides' values were calculated beforehand in our DFT code, with the same PAW files. A threshold shift is the vacuum step of a blank, which is the same stack with a layer of HfO₂, less this stack's. The learned potential is poor for open 4f shells, so it melted Y in place of Dy, and only the DFT relaxation tells the two apart. There Dy is trivalent, with its 4f electrons held in the core, so their levels are left out of the gap. The learned potential is poor for open 4f shells, so it melted Y in place of Sm, and only the DFT relaxation tells the two apart. There Sm is trivalent, with its 4f electrons held in the core, so their levels are left out of the gap.", "check_against_measurements": "This method missed its check: for six elements, differences between mean shifts were 0.32 V off, where 0.25 was allowed and predicting no change gives 0.44. That supports a large change's direction, and not its size. The other quantities are unchecked. Measured with Dy alone, in other stacks: about −0.25 V from a 1 nm cap, of which an unknown share reached the interface (Van Elshocht et al., Journal of Vacuum Science and Technology B 27, 209, 2009). No measured shift was compared for Sm.", "limits": "There is no silicon channel, gate metal or fixed charge, and the layer was put at the interface by hand. The potentials have no explicit long-range electrostatics. PET-MAD's energies favour large dipoles more than r²SCAN's do, so it probably exaggerates differences between layers. The slab's free faces can set its gap. The melt's height is fixed by an assumed volume for each oxide, which the added thickness mostly repeats.", "note": "This is one small glass. Its step scatters from glass to glass by 0.6 to 1.2 V, depending on the layer, so only the mean of many is a prediction. A state's shares are as our DFT code divides it among the atoms, and another division would give other shares.", "caution": "Some of these results are doubtful; see the notes after them.", "zero_of_the_shifts": "The blank only adds HfO₂ to HfO₂, which should shift nothing, yet its vacuum step lies 0.26 ± 0.05 V from that of the stack with no layer, for an unknown cause. So the zero of these shifts is unsure by about that much, and those from the blank were mostly more negative than the measured ones.", "threshold_shift_of_all_cells_V": {"mean": -0.396, "standard_error": 0.062, "cells": 128, "mean_from_the_stack_with_no_layer": -0.131}, "r2SCAN": {"vacuum_step_hafnia_less_silica_eV": -0.648, "slab_gap_eV": 4.268, "highest_filled_state_shares": {"O": 0.94, "Si": 0.01, "Hf": 0.0, "Dy": 0.02, "Sm": 0.02}, "lowest_empty_state_shares": {"O": 0.45, "Si": 0.03, "Hf": 0.42, "Dy": 0.08, "Sm": 0.02}, "threshold_shift_V": -1.128, "largest_force_left_eV_per_angstrom": 0.112, "dopants": {"Dy": {"effective_coordination_number": 5.06, "oxygen_bond_angstrom": 2.244, "share_of_its_oxygens_on_Si": 0.54, "share_of_its_oxygens_on_Hf": 0.61}, "Sm": {"effective_coordination_number": 4.76, "oxygen_bond_angstrom": 2.307, "share_of_its_oxygens_on_Si": 0.58, "share_of_its_oxygens_on_Hf": 0.42}}, "Si_O_Si_bridges": 38, "oxygens_on_one_Si": 20, "O_O_bonds": 0}, "structure_from_the_learned_potentials": {"cell_angstrom": [10.5, 10.5, 30.0], "elements": "O O Si O Si Si Si O O O O Si O O O O O O O Si O Si O Si O Si Si O O Si O Si O O O O O Si O O Si O Si Si O O Si O O O O Si Si O O O Si O Si O O O O O O O O Si O Si Si O O O O O Hf O O Hf Hf Hf O O Hf O O O O O Hf O O Hf Hf Hf Hf O O O O O Hf O Hf O O O Hf O O O O O O O Hf Hf Hf Hf Hf O Hf Hf O O O O O O Hf O O Hf O O O Hf O O Hf O O O Dy O Sm Dy O Dy O O O O O O Dy Dy O Dy O O O Sm", "tags": "10101110010010010110101010010010010000111011101000000100111001110110001011212111111121122221121212111121122121122222111111212111111121111221111111111111111111111111", "positions_angstrom": [[3.367, 1.599, 10.334], [4.858, 1.587, 7.802], [4.976, 6.825, 9.72], [4.294, 5.002, 6.88], [10.26, 5.964, 15.746], [2.35, 0.65, 11.367], [1.751, 7.782, 17.019], [9.667, 4.363, 6.285], [8.791, 8.791, 8.428], [0.87, 0.878, 10.766], [9.619, 6.216, 7.948], [8.195, 3.984, 6.905], [4.226, 5.887, 10.779], [8.882, 0.385, 5.333], [7.023, 5.058, 6.549], [2.195, 6.783, 13.336], [2.601, 3.229, 6.069], [2.793, 9.853, 14.525], [6.96, 3.1, 10.737], [2.325, 1.642, 6.17], [8.459, 9.283, 15.391], [7.65, 1.052, 6.179], [3.718, 9.748, 18.409], [9.894, 7.629, 8.684], [5.882, 7.915, 10.577], [5.708, 5.776, 7.137], [1.197, 8.036, 6.409], [10.359, 5.031, 17.045], [0.794, 8.129, 8.006], [0.125, 5.529, 6.854], [7.274, 9.523, 12.306], [8.999, 10.402, 8.434], [2.305, 1.253, 7.773], [3.847, 4.095, 16.005], [0.942, 1.291, 5.427], [7.701, 0.554, 7.731], [5.988, 5.991, 8.725], [3.509, 1.893, 8.679], [5.67, 7.595, 13.215], [9.107, 1.3, 12.355], [4.848, 3.298, 15.01], [0.524, 9.231, 5.556], [6.666, 8.06, 12.009], [1.628, 0.462, 14.192], [0.15, 10.263, 14.074], [8.339, 3.732, 8.502], [1.197, 5.536, 13.166], [3.242, 3.494, 8.689], [4.696, 9.592, 7.245], [5.389, 7.23, 6.476], [7.774, 2.646, 6.126], [4.857, 0.524, 6.544], [4.173, 8.086, 7.153], [8.53, 5.273, 10.502], [3.883, 7.493, 8.647], [3.593, 0.827, 5.56], [8.287, 3.74, 10.097], [3.297, 4.206, 19.937], [9.23, 6.409, 11.354], [1.544, 5.079, 7.514], [6.196, 0.616, 5.646], [9.677, 2.943, 10.484], [8.041, 4.359, 13.268], [9.912, 7.446, 10.292], [0.556, 6.672, 5.788], [9.04, 0.406, 9.94], [3.289, 7.875, 16.48], [10.387, 0.167, 5.913], [2.803, 8.039, 6.292], [2.924, 4.26, 7.284], [9.844, 1.408, 10.913], [10.269, 0.291, 7.524], [5.123, 2.749, 21.374], [8.633, 0.911, 21.835], [6.148, 4.52, 22.843], [6.27, 6.842, 16.254], [1.873, 6.267, 23.82], [5.022, 6.258, 21.46], [4.656, 1.702, 15.1], [1.334, 6.412, 20.175], [6.923, 6.079, 18.242], [4.126, 7.56, 18.31], [3.212, 7.889, 20.096], [8.566, 8.042, 21.83], [9.558, 1.018, 23.598], [5.956, 10.297, 16.635], [2.156, 2.804, 18.027], [6.147, 1.02, 22.85], [8.344, 2.768, 23.944], [3.203, 8.018, 23.781], [7.036, 6.273, 22.225], [1.515, 1.246, 15.647], [4.915, 5.635, 18.326], [1.874, 9.764, 23.823], [4.152, 8.01, 21.988], [7.037, 2.769, 22.225], [1.646, 2.675, 20.015], [8.342, 6.262, 23.94], [7.356, 6.396, 20.17], [9.869, 6.329, 19.672], [0.689, 0.802, 20.14], [1.984, 6.674, 18.227], [9.56, 4.518, 23.585], [0.557, 7.421, 16.011], [8.957, 1.048, 19.732], [3.199, 1.016, 23.771], [0.122, 2.76, 22.881], [9.12, 1.614, 16.341], [7.037, 9.77, 22.228], [8.581, 4.666, 21.836], [10.086, 2.706, 18.954], [8.342, 9.764, 23.951], [0.121, 6.266, 22.884], [0.121, 9.764, 22.893], [6.146, 8.02, 22.852], [0.834, 4.513, 24.657], [4.113, 4.485, 21.882], [4.116, 1.059, 21.981], [8.563, 10.303, 13.604], [9.127, 4.375, 19.818], [3.977, 3.738, 18.011], [7.464, 1.199, 18.326], [9.559, 8.018, 23.593], [9.045, 8.214, 19.77], [3.201, 4.52, 23.77], [2.533, 6.244, 21.918], [3.266, 1.09, 20.105], [2.651, 9.741, 21.915], [8.316, 7.634, 17.906], [7.857, 2.775, 20.398], [7.067, 8.564, 16.642], [5.1, 9.799, 21.274], [0.833, 1.018, 24.667], [7.001, 1.68, 16.414], [5.002, 2.073, 17.819], [0.635, 5.07, 14.652], [0.608, 8.366, 20.281], [1.872, 2.765, 23.818], [0.832, 8.013, 24.665], [7.546, 9.823, 20.244], [2.087, 9.84, 19.832], [0.702, 4.432, 20.449], [1.394, 9.265, 17.624], [2.6, 2.739, 21.961], [5.666, 0.114, 19.073], [7.905, 4.454, 18.205], [0.289, 3.005, 16.766], [7.103, 2.68, 12.86], [7.978, 7.079, 12.209], [3.646, 0.327, 16.416], [4.956, 3.758, 13.411], [7.343, 1.065, 14.421], [8.807, 6.379, 15.272], [9.474, 9.894, 18.591], [5.927, 8.316, 18.47], [2.941, 9.691, 11.513], [10.167, 10.127, 16.506], [3.743, 3.981, 11.524], [10.368, 6.015, 12.375], [3.51, 8.315, 13.088], [1.938, 4.332, 12.396], [6.415, 3.526, 15.553], [2.184, 1.313, 12.886], [7.053, 5.811, 14.292]]}, "structure_after_r2SCAN": {"cell_angstrom": [10.5, 10.5, 30.0], "elements": "O O Si O Si Si Si O O O O Si O O O O O O O Si O Si O Si O Si Si O O Si O Si O O O O O Si O O Si O Si Si O O Si O O O O Si Si O O O Si O Si O O O O O O O O Si O Si Si O O O O O Hf O O Hf Hf Hf O O Hf O O O O O Hf O O Hf Hf Hf Hf O O O O O Hf O Hf O O O Hf O O O O O O O Hf Hf Hf Hf Hf O Hf Hf O O O O O O Hf O O Hf O O O Hf O O Hf O O O Dy O Sm Dy O Dy O O O O O O Dy Dy O Dy O O O Sm", "tags": "10101110010010010110101010010010010000111011101000000100111001110110001011212111111121122221121212111121122121122222111111212111111121111221111111111111111111111111", "positions_angstrom": [[3.498, 1.568, 10.288], [4.858, 1.587, 7.802], [5.02, 6.871, 9.706], [4.294, 5.002, 6.88], [10.61, 5.793, 15.713], [2.457, 0.558, 11.199], [2.254, 7.619, 16.74], [9.667, 4.363, 6.285], [8.791, 8.791, 8.428], [0.997, 0.936, 10.622], [9.619, 6.216, 7.948], [8.195, 3.984, 6.905], [4.254, 6.018, 10.836], [8.882, 0.385, 5.333], [7.023, 5.058, 6.549], [2.424, 6.489, 13.205], [2.601, 3.229, 6.069], [3.089, 9.516, 14.095], [7.022, 3.092, 10.732], [2.325, 1.642, 6.17], [8.867, 9.177, 15.237], [7.65, 1.052, 6.179], [4.21, 9.644, 18.129], [9.894, 7.629, 8.684], [5.982, 7.941, 10.533], [5.708, 5.776, 7.137], [1.197, 8.036, 6.409], [10.859, 4.914, 17.03], [0.794, 8.129, 8.006], [0.125, 5.529, 6.854], [7.477, 9.499, 12.226], [8.999, 10.402, 8.434], [2.305, 1.253, 7.773], [4.202, 4.055, 15.836], [0.942, 1.291, 5.427], [7.701, 0.554, 7.731], [5.988, 5.991, 8.725], [3.509, 1.893, 8.679], [5.808, 7.554, 13.11], [9.33, 1.306, 12.318], [5.06, 3.134, 14.822], [0.524, 9.231, 5.556], [6.83, 8.053, 11.958], [1.945, 0.171, 13.941], [0.442, 10.071, 13.796], [8.339, 3.732, 8.502], [1.352, 5.313, 13.047], [3.242, 3.494, 8.689], [4.696, 9.592, 7.245], [5.389, 7.23, 6.476], [7.774, 2.646, 6.126], [4.857, 0.524, 6.544], [4.173, 8.086, 7.153], [8.594, 5.287, 10.445], [3.883, 7.493, 8.647], [3.593, 0.827, 5.56], [8.34, 3.742, 10.095], [3.911, 4.114, 19.731], [9.36, 6.35, 11.334], [1.544, 5.079, 7.514], [6.196, 0.616, 5.646], [9.754, 2.962, 10.418], [8.303, 4.302, 13.074], [9.992, 7.438, 10.286], [0.556, 6.672, 5.788], [9.109, 0.421, 9.928], [3.789, 7.801, 16.172], [10.387, 0.167, 5.913], [2.803, 8.039, 6.292], [2.924, 4.26, 7.284], [9.977, 1.436, 10.843], [10.269, 0.291, 7.524], [5.764, 2.636, 21.143], [9.26, 0.825, 21.606], [6.786, 4.404, 22.603], [6.603, 6.967, 16.184], [2.511, 6.151, 23.58], [5.663, 6.138, 21.228], [4.744, 1.573, 14.931], [1.962, 6.289, 19.94], [7.504, 6.011, 18.057], [4.698, 7.475, 18.008], [3.844, 7.755, 19.837], [9.205, 7.914, 21.602], [10.196, 0.902, 23.358], [6.353, 10.297, 16.469], [2.792, 2.662, 17.836], [6.785, 0.904, 22.611], [8.982, 2.652, 23.705], [3.841, 7.902, 23.542], [7.674, 6.157, 21.985], [1.93, 0.856, 15.44], [5.497, 5.564, 18.108], [2.512, 9.648, 23.584], [4.79, 7.89, 21.742], [7.675, 2.653, 21.986], [2.268, 2.563, 19.794], [8.98, 6.146, 23.7], [7.975, 6.3, 19.944], [10.488, 6.228, 19.449], [1.345, 0.703, 19.963], [2.581, 6.558, 17.964], [10.198, 4.403, 23.345], [1.001, 7.203, 15.811], [9.557, 0.93, 19.519], [3.837, 0.9, 23.531], [0.76, 2.644, 22.642], [9.626, 1.537, 16.116], [7.675, 9.654, 21.988], [9.229, 4.538, 21.573], [10.688, 2.559, 18.716], [8.98, 9.648, 23.711], [0.759, 6.15, 22.644], [0.759, 9.648, 22.653], [6.784, 7.904, 22.612], [1.472, 4.397, 24.418], [4.756, 4.376, 21.661], [4.762, 0.95, 21.767], [8.85, 10.22, 13.489], [9.75, 4.258, 19.512], [4.576, 3.682, 17.825], [8.058, 0.903, 18.098], [10.197, 7.902, 23.354], [9.676, 8.108, 19.567], [3.839, 4.404, 23.53], [3.169, 6.128, 21.68], [3.973, 0.958, 19.86], [3.281, 9.625, 21.673], [8.839, 7.604, 17.731], [8.455, 2.663, 20.127], [7.513, 8.607, 16.595], [5.726, 9.687, 21.057], [1.471, 0.902, 24.427], [7.486, 1.646, 16.323], [5.834, 2.215, 17.671], [0.85, 4.82, 14.554], [1.25, 8.241, 20.063], [2.51, 2.649, 23.578], [1.47, 7.897, 24.425], [8.178, 9.704, 20.04], [2.69, 9.722, 19.629], [1.313, 4.314, 20.186], [1.913, 9.113, 17.289], [3.242, 2.614, 21.724], [6.111, 0.099, 18.885], [8.404, 4.346, 17.964], [0.935, 2.888, 16.449], [7.304, 2.6, 12.846], [8.137, 7.058, 12.192], [4.029, -0.181, 16.008], [5.106, 3.624, 13.223], [7.659, 0.964, 14.359], [9.104, 6.131, 15.335], [10.159, 9.792, 18.432], [6.435, 8.33, 18.396], [2.942, 9.557, 11.177], [10.622, 10.014, 16.311], [3.896, 3.939, 11.426], [10.537, 5.911, 12.299], [3.657, 7.997, 12.564], [2.022, 4.096, 12.228], [6.684, 3.366, 15.206], [2.43, 1.156, 12.727], [7.262, 5.73, 14.221]]}, "notes_on_the_results": {"known_limit": "Where our DFT code holds a lanthanide's 4f shell in the core, it uses pslibrary's PAW files with an added f projector. That projector was set by agreement with VASP, so a repeat in VASP isn't wholly independent. "}, "run_times": ["melt and quench of 2 cells with the learned potential PET-MAD, 64 runs (164 atoms): 2,102 to 5,793 s each on 4 vCPUs (AMD EPYC, Intel Xeon).", "r²SCAN relaxation in our DFT code, 128 runs (164 atoms): 162 to 1,256 s each on 16 vCPUs (AMD EPYC, Intel Xeon).", "HSE06 single point in our DFT code, 4 runs (164 atoms): 432 to 1,277 s each on 16 vCPUs (AMD EPYC, Intel Xeon)."]}